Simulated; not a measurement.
{"formula": "FeCo3Ir", "space_group": "C2/m", "property": "orbital make-up of the electronic states", "method": {"name": "r²SCAN, with Löwdin's projections of the states", "program": "our DFT code", "known_error": "In our tests on 61 crystals, our DFT code and VASP agreed within 0.05 eV on a centre and 1 point on a share nine times in ten, but another choice of orbitals often changes a share by 10 to 60% of itself, and typically moves a centre by 0.1 eV, or by 0.3 for an early metal's d and 0.7 for a metal's p."}, "notes": ["Our DFT code projects the states on free atoms' orbitals, made orthogonal by Löwdin's method, and our own script averages over energy, so counts and shares are approximate.", "A shell's centre is the mean energy of the middle 80% of its filled states, over all its element's atoms, and its marks are the means around their 10% and 90% points. Its count includes its share of the bonds, so a formally empty shell has one too.", "Energies are from the Fermi level, and states are counted down to −12 eV. A shell may have gaps between its marks, so its centre is a mean and needn't be a level. Weight in a distant band can pull a mark far out, and the centre too.", "Densities of states are of both spins, and are converged to about 5%, except beside narrow peaks and in dips. Those at the Fermi level are averaged over about 0.1 eV, so beside a steep edge they take in its tail.", "The rest of the states lies in shells that aren't named, such as most elements' outer s, or in no orbital, as between the atoms. Most metals' empty p shells aren't projected on, so their neighbours' counts and shares take in part of that weight.", "These states are calculated without spin–orbit coupling, which would split Ir 5d.", "The remaining notes are on the crystal's structure and ground state.", "r²SCAN puts the magnetic metals Cr, Fe and Co too low in energy beside many of their compounds, so one that has been made can seem unstable, most of all where that element is among its competing phases.", "The magnetic orders were compared without spin–orbit coupling, which is strong on Ir, and can change which is lowest.", "r²SCAN can give a metal moments that are too large, or that the real one lacks, and can choose the wrong order."], "values": {"filled_shells": {"Fe 3d": {"electrons_per_atom": 6.6, "centre_eV": -3.07, "lower_mark_eV": -5.3, "upper_mark_eV": -0.9}, "Co 3d": {"electrons_per_atom": 7.7, "centre_eV": -2.86, "lower_mark_eV": -5.1, "upper_mark_eV": -0.9}, "Ir 5d": {"electrons_per_atom": 8.1, "centre_eV": -3.47, "lower_mark_eV": -5.7, "upper_mark_eV": -0.9}}, "states_at_the_fermi_level_per_eV_per_atom": 0.69, "mean_states_per_eV_per_atom_in_ranges_from_the_fermi_level": {"−1.5 to 0 eV": 1.14, "−0.3 to 0 eV": 0.67, "0 to 0.3 eV": 0.78, "0 to 1.5 eV": 0.96}, "shares_at_the_fermi_level_percent": {"Co 3d": 58, "Fe 3d": 15, "Ir 5d": 14, "the rest": 13}, "states_at_the_fermi_level_per_eV_per_atom_of_its_element": {"Fe 3d": 0.54, "Co 3d": 0.67, "Ir 5d": 0.49}}, "structure": {"cell": {"a": 8.066, "b": 3.641, "c": 8.159, "beta": 89.17}, "sites": [["Fe", "4i", 0.0454, 0, 0.349], ["Co", "4i", 0.1461, 0, 0.0464], ["Co", "4i", 0.3493, 0, 0.4497], ["Co", "4i", 0.4457, 0, 0.1423], ["Ir", "4i", 0.2545, 0, 0.752]], "relaxed_in": "r²SCAN", "starting_structure": "a calculated one from the Alexandria database"}, "ground_state": {"method": "r²SCAN", "program": "our DFT code", "energy_above_hull_meV_per_atom": 93, "magnetic_order": "ferromagnetic"}, "notes_on_the_results": {"notes": ["Within 1.5 eV of the Fermi level the density of states, per eV and atom and averaged over about 0.1 eV, is highest (1.64) at −1.00 eV. Within 1.5 eV of the Fermi level it is lowest (0.65) at −0.15 eV."]}, "run_times": {"this_property": ["Our DFT code, r²SCAN single point with density of states (10 atoms, 605 k-points, 3,200-point k-mesh for the density of states, spin-polarised): 1.8 min on 16 vCPUs (AMD EPYC)."]}}